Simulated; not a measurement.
{"formula": "Cr3S4", "space_group": "Fd-3m", "property": "Bader charges", "method": {"name": "r²SCAN, with Bader's analysis of the density", "program": "our DFT code", "known_error": "In our tests on over 100 crystals, our DFT code's and VASP's mean charges of an element differed by 0.01 e in the median, and by about 0.3 e at most, in perchlorates, where our DFT code's match a calculation with all the electrons."}, "notes": ["Sites are numbered by element in the order of the structure's list, and are given only where an element's atoms differ by 0.05 e or more.", "A Bader charge is not an oxidation state: in a salt it's usually smaller, and in an alloy it also counts how the atoms share the space.", "Our own script averages the atoms' charges, and gives any maximum of the density on a bond between two like atoms of a non-metal or metalloid to those atoms.", "Electrons between the atoms, as in an electride, count as an atom's unless the density has a maximum there.", "The remaining notes are on the crystal's structure and ground state.", "Without a U, r²SCAN can turn an insulating sulfide or selenide with moments into a metal, as r²SCAN did GaV₄S₈ in our tests, though most such metals had no gap in HSE06 either.", "r²SCAN can give a metal moments that are too large, or that the real one lacks, and can choose the wrong order.", "r²SCAN's large moments on Cr made several metals' volumes over 5% too large in our tests."], "caution": "The crystal's structure or ground state is in some doubt; see the notes after the results.", "structure": {"origin_choice": 2, "cell": {"a": 10.061}, "sites": [["Cr", "8a", 0.125, 0.125, 0.125], ["Cr", "16d", 0.5, 0.5, 0.5], ["S", "32e", 0.2596, 0.2596, 0.2596]], "relaxed_in": "r²SCAN", "starting_structure": "a calculated one from the Open Quantum Materials Database"}, "values": {"mean_charges_e": {"Cr": 1.33, "S": -1.0}, "charges_of_unlike_sites_e": {"Cr1": 1.22, "Cr2": 1.39}, "mean_basin_volumes_Å3": {"Cr": 11.1, "S": 23.5}}, "ground_state": {"method": "r²SCAN", "program": "our DFT code", "energy_above_hull_meV_per_atom": 24, "magnetic_order": "ferromagnetic"}, "notes_on_the_results": {"notes": ["The remaining notes are on the crystal's structure and ground state.", "The crystal lies 24 meV per atom above another structure of this formula, one from the Materials Project in space group C2/m.", "The Cr ions lie on a symmetry axis and, by a rough count from the net moment, may have their d level partly filled, and no run started from a Jahn–Teller distortion that alternates from ion to ion. So r²SCAN could have missed a gap that needs such a distortion, or an order of the orbitals or charges."]}, "run_times": {"this_property": ["Our DFT code, r²SCAN single point with Bader charges (14 atoms, 7×7×7 k-mesh, spin-polarised): 65 s on 4 vCPUs (AMD EPYC)."]}}